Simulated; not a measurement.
{"formula": "NaNpGeO5", "space_group": "C2/c", "property": "orbital make-up of the electronic states", "method": {"name": "r²SCAN+U (U = 1 eV on Np), with Löwdin's projections of the states", "program": "dft", "known_error": "We haven't tested it with a U on an f shell, and without a U another choice of orbitals often changes a share by 10 to 60% of itself, and typically moves a centre by 0.1 eV, or by 0.3 for an early metal's d and 0.7 for a metal's p."}, "notes": ["The DFT code projects the states on free atoms' orbitals, made orthogonal by Löwdin's method, and our own script averages over energy, so counts and shares are approximate.", "A shell's centre is the mean energy of the middle 80% of its filled states, over all its element's atoms, and its marks are the means around their 10% and 90% points. Its count includes its share of the bonds, so a formally empty shell has one too.", "What a shell has below the lowest energy that is counted, as in the 2s bands of N, O and F, is left out, so its count can be short.", "Energies are from the valence-band top, and states are counted down to −12 eV, or −17 for Ge 4s. A shell may have gaps between its marks, so its centre is a mean and needn't be a level. Weight in a distant band can pull a mark far out, and the centre too.", "The U lowers the filled states of the shell that it acts on and raises the empty ones, so these figures depend on its size.", "In reality the 5f states of Np are much changed by spin–orbit coupling and by correlation, which are left out, so their figures are only a rough guide.", "The shares of the highest filled and the lowest empty state are means over any states that are degenerate with them. Those within 0.3 eV can differ, since a flatter band nearby can outweigh that state.", "The rest of the states lies in shells that aren't named, such as most elements' outer s, or in no orbital, as between the atoms. Most metals' empty p shells aren't projected on, so their neighbours' counts and shares take in part of that weight.", "The d shell of Np is wide enough to take in part of the neighbours' states, so its weight in the filled states can be too high.", "The remaining notes are on the crystal's structure and ground state.", "The ground state's moments on neptunium are the spins alone, without the orbital moments that spin–orbit coupling brings. The real moments on neptunium, and their order, may be quite different, or they may vanish.", "With spin–orbit coupling a gap in r²SCAN+U is usually too narrow, so it needn't be nearer the real one than the gap without.", "r²SCAN+U can choose the wrong magnetic order, or give one to a crystal that really has none."], "caution": "The crystal's structure or ground state is in some doubt; see the notes after the results.", "structure": {"cell": {"a": 6.991, "b": 9.326, "c": 7.803, "beta": 113.63}, "sites": [["Na", "4e", 0, 0.3327, 0.25], ["Np", "4a", 0, 0, 0], ["Ge", "4e", 0, 0.6816, 0.25], ["O", "4e", 0, 0.0782, 0.25], ["O", "8f", 0.1109, 0.211, 0.6297], ["O", "8f", 0.1815, 0.4365, 0.9091]], "relaxed_in": "r²SCAN+U (U = 1 eV on Np)", "starting_structure": "a calculated one from the Alexandria database"}, "values": {"filled_shells": {"Np 6d": {"electrons_per_atom": 1.5, "centre_eV": -3.82, "lower_mark_eV": -5.5, "upper_mark_eV": -2.4}, "Np 5f": {"electrons_per_atom": 3.6, "centre_eV": -1.43, "lower_mark_eV": -3.5, "upper_mark_eV": -0.1}, "Ge 4s": {"electrons_per_atom": 0.6, "centre_eV": -7.58, "lower_mark_eV": -13.6, "upper_mark_eV": -6.4}, "Ge 4p": {"electrons_per_atom": 0.9, "centre_eV": -4.43, "lower_mark_eV": -5.1, "upper_mark_eV": -2.8}, "O 2p": {"electrons_per_atom": 4.8, "centre_eV": -2.79, "lower_mark_eV": -5.1, "upper_mark_eV": -1.4}}, "shares_within_0.3_eV_of_the_valence_band_top_percent": {"Np 5f": 80, "O 2p": 17, "Ge 4s": 1, "the rest": 2}, "shares_within_0.3_eV_of_the_conduction_band_bottom_percent": {"Np 5f": 85, "O 2p": 10, "Np 6d": 1, "the rest": 3}, "shares_of_the_highest_filled_state_percent": {"Np 5f": 78, "O 2p": 20, "Ge 4p": 1, "the rest": 2}, "shares_of_the_lowest_empty_state_percent": {"Np 5f": 90, "O 2p": 7, "the rest": 3}}, "ground_state": {"method": "r²SCAN+U", "program": "dft", "energy_above_hull_meV_per_atom": 50, "magnetic_order": "antiferromagnetic"}, "notes_on_the_results": {"notes": ["The remaining notes are on the crystal's structure and ground state.", "The electrons with a U may settle in several states, and this is the lowest that a search found in this cell.", "The ground state's band edges weren't searched for again with spin–orbit coupling, so its gap with that may be too wide."]}, "run_times": {"this_property": ["r²SCAN+U single point with density of states (32 atoms, 60 k-points, 480-point k-mesh for the density of states, spin-polarised): 4.7 min on 16 vCPUs (Intel Xeon)."]}}